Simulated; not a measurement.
{"formula": "NbTe2", "space_group": "C2/m", "property": "phonon-limited electrical resistivity", "method": {"name": "An attempt at harmonic phonons and their coupling to the electrons by linear response in r²SCAN, without spin–orbit coupling, and then at the Boltzmann equation, whose result our own script scales to the converged plasma energy", "program": "dft", "known_error": "In our tests, several metals that have been made had an imaginary phonon in PBEsol, and of the 48 that didn't, three had one in r²SCAN."}, "notes": ["The DFT code relaxed the crystal again in r²SCAN, where its volume is 4.0% larger and its cell's proportions change by 2%. Linear response gave its harmonic phonons and their coupling to the electrons, on a mesh that stands for a supercell 17 Å wide. The electrons' smearing of 0.4 eV, with which the phonons were calculated, can hide a weak charge-density wave. For the sums over the Fermi surface, the phonons and their coupling were interpolated onto a much denser mesh.", "The second relaxation and the linear response have no dispersion forces."], "caution": "Some of these results are doubtful; see the notes after them.", "structure": {"cell": {"a": 14.75, "b": 3.677, "c": 9.444, "beta": 110.59}, "sites": [["Nb", "2a", 0, 0, 0], ["Nb", "4i", 0.362, 0, 0.7106], ["Te", "4i", 0.004, 0, 0.3067], ["Te", "4i", 0.2956, 0, 0.381], ["Te", "4i", 0.3516, 0, 0.9874]], "relaxed_in": "r²SCAN+rVV10", "starting_structure": "a measured one from the Crystallography Open Database"}, "values": {"resistivity_300K_microohm_cm": null}, "ground_state": {"method": "r²SCAN+rVV10", "program": "dft", "energy_above_hull_meV_per_atom": 0, "magnetic_order": "none"}, "notes_on_the_results": {"notes": ["No value is given. Its phonons are real at the calculated wavevectors but come out imaginary between them, as they do in a crystal that is nearly unstable, or on a mesh that is too coarse. There were 3 runs, in which the phonons' mesh, the k-points and the Fermi surface's mesh stood for supercells of the following widths. At 11, 33 and 89 Å, some phonons came out imaginary between the calculated wavevectors, and λ was 0.36. At 13, 27 and 108 Å, some phonons came out imaginary between the calculated wavevectors, and λ was 0.54. At 17, 34 and 102 Å, some phonons came out imaginary between the calculated wavevectors, and λ was 0.78. No larger mesh was tried, by our limits on a calculation's memory and time.", "The run's numbers follow all the same. They may be far off.", "By the Boltzmann equation, phonons give a perfect crystal 181 μΩ cm at 300 K, as the inverse of its mean conductivity. Its principal values are 90.7 along b, 272 at 8° to c and 524 at 14° to a.", "Carriers, in r²SCAN: a plasma energy of 2.03 eV, 0.38 states per eV per atom at the Fermi level, and a root mean square speed of 0.34 × 10⁶ m/s. The plasma energy is a root mean square over directions. Its principal values are 1.17 at 8° to a, 1.50 at 13° to c and 2.96 along b.", "Scattering: λ = 0.78, and λ_tr = 0.89 with each collision counted by how much it turns the current. Half of λ_tr comes from phonons under 3.5 meV. Phonons this soft may be real, or too soft. In our test, r²SCAN gave Cd such phonons, and two to three times its measured resistivity. The lifetime, by Drude's formula, is 6.57 fs.", "In μΩ cm, the resistivity is 1207 λ_tr over the square of the plasma energy in eV, times 0.99 for how fully 300 K excites the phonons, and times 0.70 for the rest: the current favours the states that scatter least, and the bands change within kT of the Fermi level. With only the temperature and the phonons' excitation changed, as in Ziman's formula, it rises by 0.341% per K at 300 K, and falls to 41.0 μΩ cm at 77 K, where that formula errs high. Half of the resistivity at 77 K comes from phonons under 3.1 meV.", "The mean free path, weighted by the current, is 3.11 nm. A square wire 8 nm wide along b, the best of three directions at right angles, would have 113 μΩ cm, if its walls scatter every electron diffusely. Wires in other directions may differ: in our two tests on cubic metals, they gave up to 7% more in NiAl, and about twice as much in ReO₃.", "By Drude's formula, the resistivity is scaled from the plasma energy on the Fermi surface's mesh to the converged one. The mean free path isn't scaled, and its change with the mesh isn't given. With an eighth of the points on the mesh for the Fermi surface, the resistivity comes out 2% lower, and changes by up to 3% along single directions, and the wire's differs by 3%. The full mesh's density of states is within 3% of the converged one. These numbers are from the run at 17, 34 and 102 Å. At q = (0, 0, 0.5), q = (0.5, 0.5, 0), q = (0.5, 0.5, −0.5) and q = (1, 0, 0) in the reciprocal axes of the cell that is given, where a distortion would double the primitive cell, the phonons are merely interpolated, so an instability there could be missed. The usual correction of the interpolated phonons, from a finer mesh of k-points, couldn't be had, so they are interpolated plainly, which can put λ a fifth or more off."]}, "run_times": {"this_property": ["r²SCAN single point (9 atoms, 36 k-points): 10 s on 4 vCPUs (Intel Xeon Platinum 8259CL).", "r²SCAN relaxation, 2 runs (9 atoms): 42 s (180 k-points, 8 steps) and 89 s (400 k-points, 4 steps) on 4 vCPUs.", "r²SCAN DFPT electron–phonon coupling with its ground state, Boltzmann resistivity and Eliashberg equations, 3 runs (9 atoms): from 67 min (80 k-points, 10-point q-mesh, 5,120-point fine k- and q-mesh) to 1.9 h (160 k-points, 20-point q-mesh, 4,320-point fine k- and q-mesh) on 60 vCPUs (Intel Xeon), summing to 4.3 h.", "Together these used 256 vCPU-hours."]}}